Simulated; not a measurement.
{"formula": "TlAgAcBr5", "space_group": "C2/c", "property": "orbital make-up of the electronic states", "method": {"name": "r²SCAN+rVV10, with Löwdin's projections of the states", "program": "our DFT code", "known_error": "In our tests on 61 crystals, our DFT code and VASP agreed within 0.05 eV on a centre and 1 point on a share nine times in ten, but another choice of orbitals often changes a share by 10 to 60% of itself, and typically moves a centre by 0.1 eV, or by 0.3 for an early metal's d and 0.7 for a metal's p."}, "notes": ["Our DFT code projects the states on free atoms' orbitals, made orthogonal by Löwdin's method, and our own script averages over energy, so counts and shares are approximate.", "A shell's centre is the mean energy of the middle 80% of its filled states, over all its element's atoms, and its marks are the means around their 10% and 90% points. Its count includes its share of the bonds, so a formally empty shell has one too.", "Energies are from the valence-band top, and states are counted down to −12 eV, or −17 for Tl 6s, Tl 6p, Ac 6d and Br 4p. A shell may have gaps between its marks, so its centre is a mean and needn't be a level. Weight in a distant band can pull a mark far out, and the centre too.", "The shares of the highest filled and the lowest empty state are means over any states that are degenerate with them. Those within 0.3 eV can differ, since a flatter band nearby can outweigh that state.", "The rest of the states lies in shells that aren't named, such as most elements' outer s, or in no orbital, as between the atoms. Most metals' empty p shells aren't projected on, so their neighbours' counts and shares take in part of that weight.", "The d shell of Ac is wide enough to take in part of the neighbours' states, so its weight in the filled states can be too high.", "The f shell of Ac is empty in the free atom, so its count is mixed in from other states, and its weight in the filled states depends much on the projection.", "These states are calculated without spin–orbit coupling, which would split Br 4p and Tl 6p.", "The remaining notes are on the crystal's structure and ground state.", "r²SCAN+rVV10 puts Cu's and Ag's filled d levels too high, so such a compound's gap is typically 1 to 2 eV too narrow, and can close.", "With spin–orbit coupling a gap in r²SCAN+rVV10 is usually too narrow, so it needn't be nearer the real one than the gap without."], "caution": "The crystal's structure or ground state is in some doubt; see the notes after the results.", "values": {"filled_shells": {"Tl 6s": {"electrons_per_atom": 2.0, "centre_eV": -3.54, "lower_mark_eV": -4.6, "upper_mark_eV": -0.5}, "Tl 6p": {"electrons_per_atom": 0.8, "centre_eV": null, "lower_mark_eV": null, "upper_mark_eV": -1.0}, "Ag 4d": {"electrons_per_atom": 9.9, "centre_eV": -1.99, "lower_mark_eV": -3.1, "upper_mark_eV": -0.4}, "Ac 6d": {"electrons_per_atom": 1.6, "centre_eV": null, "lower_mark_eV": null, "upper_mark_eV": -0.9}, "Ac 5f": {"electrons_per_atom": 0.4, "centre_eV": -1.56, "lower_mark_eV": -3.1, "upper_mark_eV": -0.5}, "Br 4p": {"electrons_per_atom": 5.4, "centre_eV": -1.77, "lower_mark_eV": -3.1, "upper_mark_eV": -0.5}}, "shares_within_0.3_eV_of_the_valence_band_top_percent": {"Br 4p": 59, "Ag 4d": 29, "Tl 6s": 7, "Ac 6d": 2, "Ac 5f": 1, "the rest": 2}, "shares_within_0.3_eV_of_the_conduction_band_bottom_percent": {"Tl 6p": 37, "Ac 6d": 15, "Br 4p": 10, "Ac 5f": 1, "Tl 6s": 1, "Ag 4d": 1, "the rest": 36}, "shares_of_the_highest_filled_state_percent": {"Br 4p": 57, "Ag 4d": 27, "Tl 6s": 11, "Ac 5f": 2, "Ac 6d": 1, "the rest": 1}, "shares_of_the_lowest_empty_state_percent": {"Tl 6p": 30, "Ac 6d": 26, "Br 4p": 8, "Ag 4d": 1, "the rest": 34}}, "structure": {"cell": {"a": 9.043, "b": 12.493, "c": 10.415, "beta": 104.52}, "sites": [["Tl", "4e", 0, 0.3951, 0.25], ["Ag", "4e", 0, 0.6589, 0.25], ["Ac", "4a", 0, 0, 0], ["Br", "4e", 0, 0.1241, 0.25], ["Br", "8f", 0.156, 0.1935, 0.6424], ["Br", "8f", 0.1767, 0.4157, 0.9782]], "relaxed_in": "r²SCAN+rVV10", "starting_structure": "a calculated one from the Alexandria database"}, "ground_state": {"method": "r²SCAN+rVV10", "program": "our DFT code", "energy_above_hull_meV_per_atom": 120, "magnetic_order": "none"}, "notes_on_the_results": {"notes": ["Part of Tl 6p lies far down, among the s bands, which pull its lower mark down to −14.2 eV, and can pull its centre too, which comes out at −3.85 eV, so neither is given as a value.", "Part of Ac 6d lies far down, among the s bands, which pull its lower mark down to −14.0 eV, and can pull its centre too, which comes out at −3.95 eV, so neither is given as a value.", "The remaining notes are on the crystal's structure and ground state.", "The crystal's relaxation moved far from the starting structure."]}, "run_times": {"this_property": ["Our DFT code, r²SCAN+rVV10 single point with density of states (16 atoms, 48 k-points, 384-point k-mesh for the density of states): 1.9 min on 16 vCPUs (Intel Xeon)."]}}